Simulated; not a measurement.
{"formula": "Y2TeSeS", "space_group": "C2/m", "property": "refractive index and optical absorption", "method": {"name": "r²SCAN+rVV10 by independent particles, moved to HSE06's gap, without excitons, local fields, phonons or spin–orbit coupling", "program": "dft", "known_error": "In our tests on 54 crystals with direct gaps over 1.2 eV, it missed the refractive index measured below the gap by 3% on average, while Abbe numbers were about a quarter too high, and absorption near the edge was often only half the measured."}, "notes": ["If p, d or f levels of Te form a band edge, spin–orbit coupling mixes them, which can brighten a weak or forbidden transition, though not one that parity forbids, and can shrink the spread between polarisations.", "The onsets share the error of HSE06's gap. In our tests on 150 semiconductors to which it gave 1 to 4 eV, HSE06 missed the measured gap by 0.3 eV on average, and was up to about 1 eV too narrow in ionic ones.", "Coordinates of k are in the reciprocal axes of the conventional cell.", "The remaining notes are on the crystal's structure and ground state.", "The gap in r²SCAN+rVV10 is typically 20 to 30% too narrow, by our tests."], "caution": "Some of these results are doubtful; see the notes after them.", "structure": {"cell": {"a": 16.117, "b": 4.362, "c": 11.047, "beta": 132.15}, "sites": [["Y", "4i", 0.0977, 0, 0.3656], ["Y", "4i", 0.3254, 0, 0.9352], ["Te", "4i", 0.3113, 0, 0.3704], ["Se", "4i", 0.4349, 0, 0.8121], ["S", "4i", 0.1311, 0, 0.8759]], "relaxed_in": "r²SCAN+rVV10", "starting_structure": "a calculated one from the Alexandria database"}, "values": {"refractive_index_at_long_wavelengths": 2.65, "electronic_permittivity": 7.03, "refractive_index_at_589_nm": 2.92, "refractive_index_at_589_nm_by_polarisation": {"at 12° from a": 2.8, "at 54° from c": 2.96, "along b": 3.01}, "birefringence_at_long_wavelengths": 0.139, "birefringence_at_589_nm": 0.208, "abbe_number": null, "onset_of_direct_absorption_at_1_per_μm_eV": 2.77, "onset_above_band_gap_eV": 0.33, "onset_of_direct_absorption_at_10_per_μm_eV": 2.97, "direct_absorption_at_589_nm_per_μm": 0, "efficiency_of_an_ideal_solar_cell_0.5_μm_thick_by_direct_absorption_percent": 6.7}, "ground_state": {"method": "r²SCAN+rVV10", "program": "dft", "energy_above_hull_meV_per_atom": 108, "magnetic_order": "none"}, "notes_on_the_results": {"notes": ["Every transition is moved up by 0.42 eV, which makes the least direct gap 2.72 eV, as in HSE06. The band gap in HSE06 is 2.44 eV, and without phonons nothing is absorbed between the two.", "The transition across r²SCAN+rVV10's least direct gap, at a point near k = (0.42, 0, 0.3), is weak: its Kane energy 2|p|²/m is 0.23 eV, as a mean over polarisations. The first transition at that point whose mean Kane energy is 1 eV or more lies 0.54 eV higher.", "Some polarisation reaches 1 per μm at 2.73 eV, and at 2.85 eV all of them do, a spread of 0.11 eV. The first polarisation lies perpendicular to the ab plane and the last at 26° from a, 63° apart.", "Up to 10 eV, the mean ε₂, smoothed by 0.1 eV, has a peak of 9.6 at 5.6 eV.", "The mean index rises by 0.3029 from 656 to 486 nm, for an Abbe number of 6.4, which doesn't count, since the crystal absorbs at or near those wavelengths.", "Sunlight (AM1.5G) offers 7.0 mA/cm² above the band gap of 2.44 eV, of which a film 500 nm thick on a mirror, with no reflection at its front, absorbs 3.4 by direct transitions. With only the radiative loss of a perfect absorber with that gap, a film's efficiency would be 6.7%.", "Spin–orbit coupling, which is left out, narrows the least direct gap by 0.09 eV, and may move the onsets by as much."]}, "run_times": {"this_property": ["HSE06 single point with band energies (10 atoms, 40 k-points, bands at 7 k-points): 22 s on 16 vCPUs (AMD EPYC).", "r²SCAN+rVV10 single point with independent-particle optics (10 atoms, 81 k-points, 132 bands, k·p interpolation between the k-points): 88 s on 4 vCPUs (AMD EPYC).", "r²SCAN+rVV10 single point with independent-particle optics (10 atoms, 81 k-points, 1 k-point for the optics, 39 empty bands): 33 s on 4 vCPUs (AMD EPYC).", "Together these used 14 vCPU-minutes."]}}